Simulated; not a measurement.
{"formula": "La2AuSn2", "space_group": "C2/m", "property": "orbital make-up of the electronic states", "method": {"name": "r²SCAN, with Löwdin's projections of the states", "program": "our DFT code", "known_error": "In our tests on 61 crystals, our DFT code and VASP agreed within 0.05 eV on a centre and 1 point on a share nine times in ten, but another choice of orbitals often changes a share by 10 to 60% of itself, and typically moves a centre by 0.1 eV, or by 0.3 for an early metal's d and 0.7 for a metal's p."}, "notes": ["Our DFT code projects the states on free atoms' orbitals, made orthogonal by Löwdin's method, and our own script averages over energy, so counts and shares are approximate.", "A shell's centre is the mean energy of the middle 80% of its filled states, over all its element's atoms, and its marks are the means around their 10% and 90% points. Its count includes its share of the bonds, so a formally empty shell has one too.", "Energies are from the Fermi level, and states are counted down to −12 eV, or −17 for La 5d, Sn 5s and Sn 5p. A shell may have gaps between its marks, so its centre is a mean and needn't be a level. Weight in a distant band can pull a mark far out, and the centre too.", "Densities of states are of both spins, and are converged to about 5%, except beside narrow peaks and in dips. Those at the Fermi level are averaged over about 0.1 eV, so beside a steep edge they take in its tail.", "The rest of the states lies in shells that aren't named, such as most elements' outer s, or in no orbital, as between the atoms. Most metals' empty p shells aren't projected on, so their neighbours' counts and shares take in part of that weight.", "The d shell of La is wide enough to take in part of the neighbours' states, so its weight in the filled states and at the Fermi level can be too high.", "The f shell of La is empty in the free atom, so its count is mixed in from other states, and its weight in the filled states and at the Fermi level depends much on the projection.", "These states are calculated without spin–orbit coupling, which would split Au 5d and Sn 5p.", "The remaining notes are on the crystal's structure and ground state.", "r²SCAN can give a metal moments that are too large, or that the real one lacks, and can choose the wrong order."], "caution": "The crystal's structure or ground state is in some doubt; see the notes after the results.", "structure": {"cell": {"a": 11.612, "b": 4.766, "c": 11.561, "beta": 117.91}, "sites": [["La", "4i", 0.0101, 0, 0.3299], ["La", "4i", 0.1858, 0, 0.1079], ["Au", "4i", 0.277, 0, 0.66], ["Sn", "4i", 0.3537, 0, 0.4425], ["Sn", "4i", 0.4756, 0, 0.1169]], "relaxed_in": "r²SCAN", "starting_structure": "a calculated one from the Alexandria database"}, "values": {"filled_shells": {"La 5d": {"electrons_per_atom": 2.2, "centre_eV": -2.09, "lower_mark_eV": -6.5, "upper_mark_eV": -0.4}, "La 4f": {"electrons_per_atom": 0.1, "centre_eV": -1.61, "lower_mark_eV": -5.1, "upper_mark_eV": -0.3}, "Au 5d": {"electrons_per_atom": 9.6, "centre_eV": -5.05, "lower_mark_eV": -5.8, "upper_mark_eV": -4.1}, "Sn 5s": {"electrons_per_atom": 1.4, "centre_eV": -7.57, "lower_mark_eV": -9.0, "upper_mark_eV": -3.6}, "Sn 5p": {"electrons_per_atom": 2.9, "centre_eV": -2.44, "lower_mark_eV": -5.6, "upper_mark_eV": -0.9}}, "states_at_the_fermi_level_per_eV_per_atom": 0.4, "mean_states_per_eV_per_atom_in_ranges_from_the_fermi_level": {"−1.5 to 0 eV": 0.59, "−0.3 to 0 eV": 0.32, "0 to 0.3 eV": 0.6, "0 to 1.5 eV": 0.83}, "shares_at_the_fermi_level_percent": {"La 5d": 59, "Sn 5p": 22, "La 4f": 7, "Au 5d": 3, "Sn 5s": 2, "the rest": 7}, "states_at_the_fermi_level_per_eV_per_atom_of_its_element": {"La 5d": 0.59, "La 4f": 0.067, "Au 5d": 0.057, "Sn 5s": 0.022, "Sn 5p": 0.23}}, "ground_state": {"method": "r²SCAN", "program": "our DFT code", "energy_above_hull_meV_per_atom": 36, "magnetic_order": "ferromagnetic", "kind_of_order_is_decided_in_this_method": false}, "notes_on_the_results": {"notes": ["Within 1.5 eV of the Fermi level the density of states, per eV and atom and averaged over about 0.1 eV, is highest (1.93) at the upper end of that range. Within 1.5 eV of the Fermi level it is lowest (0.30) at −0.15 eV.", "The remaining notes are on the crystal's structure and ground state.", "The magnetic order is undecided, since the lowest states are too close to rank with confidence."]}, "run_times": {"this_property": ["Our DFT code, r²SCAN single point with density of states (10 atoms, 8×8×8 k-mesh, 15×15×15 k-mesh for the density of states, spin-polarised): 4.9 min on 16 vCPUs (AMD EPYC)."]}}